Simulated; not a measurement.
{"formula": "Mg7Si4O14(OH)2", "space_group": "C2", "property": "the elastic constants, and the bulk, shear and Young's moduli", "method": {"name": "small strains, starting from the crystal as relaxed in BLYP", "program": "our DFT code", "run_in": "BLYP", "as_run": ["Our DFT code strained the relaxed crystal, in BLYP."], "by_quantity": ["elastic constant C₁₁, elastic constant C₁₂, elastic constant C₁₃, elastic constant C₃₃, elastic constant C₄₄, elastic constant C₆₆: BLYP; in the model cell's axes, which needn't be the real crystal's"], "in_general": "The cell is strained slightly along each independent direction, its atoms are relaxed, and the elastic constants are read from the stresses, in the ground state's own method and magnetic order. The moduli are Hill's means for a dense polycrystal at 0 K. They say how a perfect crystal gives at first, and nothing of when it yields or breaks. Our DFT code, VASP or ABINIT gives the forces and stresses, and our own scripts fit the constants to them. Outside our DFT code they also relax the atoms, and they correct VASP's stress for its cutoff.", "caveats": ["Real hydrous wadsleyite has its Mg vacancies mostly on one site, at random, with H on the O beside them. This is an ordered model of it."]}, "notes": ["Our DFT code strained the relaxed crystal, in BLYP."], "structure": {"cell": {"a": 10.393, "b": 11.806, "c": 5.757, "beta": 126.34}, "sites": [["Mg", "2a", 0, 0, 0], ["Mg", "2a", 0, 0.2713, 0], ["Mg", "2b", 0, -0.0093, 0.5], ["Mg", "4c", 0.22, 0.636, 0.98], ["Mg", "4c", 0.2237, 0.3799, -0.0585], ["H", "4c", 0.0646, 0.167, 0.4065], ["Si", "4c", 0.1379, 0.5074, 0.3824], ["Si", "4c", 0.1359, 0.7625, 0.3911], ["O", "4c", 0.0118, 0.4034, 0.2515], ["O", "4c", 0.0076, 0.8696, 0.2571], ["O", "4c", 0.0203, 0.1283, 0.7713], ["O", "4c", 0.0371, 0.6347, 0.2906], ["O", "4c", 0.2484, 0.5093, 0.2597], ["O", "4c", 0.2506, 0.5096, 0.7425], ["O", "4c", 0.2407, 0.7561, 0.2637], ["O", "4c", 0.2489, 0.7615, 0.7511]], "relaxed_in": "BLYP", "starting_structure": "a guess, made by putting two H in place of one Mg in eight in wadsleyite from the Crystallography Open Database"}, "values": {"bulk_modulus_in_GPa": 122, "shear_modulus_in_GPa": 80, "Young's_modulus_in_GPa": 196}, "notes_on_the_results": {"notes": ["Elastic constants in GPa (atoms relaxed under strains of about 1%, x along a and y in the plane of a and b): C₁₁ = 223, C₁₂ = 53.3, C₁₃ = 72.0, C₂₂ = 261, C₂₃ = 57.9, C₃₃ = 254, C₄₄ = 76.4, C₅₅ = 74.5, C₆₆ = 73.9, C₁₅ = −31.0, C₂₅ = 15.4, C₃₅ = −11.9, C₄₆ = 6.3.", "A polycrystal, by Hill's mean: bulk modulus 122 GPa, shear modulus 79.8 GPa, Young's modulus 196 GPa, Poisson's ratio 0.23."]}, "run_times": {"this_calculation": ["Our DFT code, BLYP relaxation in a fixed cell for the elastic constants, 9 runs (29 atoms, 75 k-points): from 11 s (3 steps) to 73 s (5 steps) on 16 vCPUs, summing to 4.2 min."]}}